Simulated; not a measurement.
{"formula": "Sr2CdTeO6", "space_group": "P2_1/c", "property": "band gap under pressure", "method": {"name": "r²SCAN, from cells of slightly less and more volume with the shape and atoms relaxed, at 0 K", "program": "dft", "known_error": "In our tests of r²SCAN on nine mostly stiff crystals without moments, the gap's dE/d ln V was on average 1.0 eV from the measured one and its dE/dP 7 meV per GPa, though a soft crystal's error per GPa can be many times that."}, "notes": ["The slopes leave out spin–orbit coupling, which can change them.", "The remaining notes are on the crystal's structure and ground state.", "The gap in r²SCAN is typically 20 to 30% too narrow, by our tests."], "structure": {"cell": {"a": 5.77, "b": 5.847, "c": 10.006, "beta": 125.3}, "sites": [["Sr", "4e", 0.2409, 0.0397, 0.7494], ["Cd", "2a", 0, 0, 0], ["Te", "2d", 0.5, 0, 0.5], ["O", "4e", 0.1927, 0.1903, 0.4613], ["O", "4e", 0.2685, 0.7318, 0.4544], ["O", "4e", 0.351, 0.0253, 0.2711]], "relaxed_in": "r²SCAN", "starting_structure": "a calculated one from the Open Quantum Materials Database"}, "values": {"gap_slope_with_pressure_meV_per_GPa": 58.0, "gap_slope_with_log_volume_eV": -7.47, "least_direct_gap_slope_with_log_volume_eV": -6.78, "hydrostatic_bulk_modulus_GPa": 129}, "ground_state": {"method": "r²SCAN", "program": "dft", "energy_above_hull_meV_per_atom": 0, "band_gap_eV": 2.56, "band_gap_with_spin_orbit_eV": 2.55, "magnetic_order": "none"}, "notes_on_the_results": {"notes": ["With 2% less and more volume (steps of 0.02 in ln V), and the shape and atoms relaxed, the pressure changes by +2.70 and −2.45 GPa, which is a bulk modulus of 129 GPa. Each 1% of volume changes a by 0.30%, b by 0.38% and c by 0.32%, and the angles too.", "The r²SCAN gap changes by +152 meV when squeezed and by −147 meV when stretched, so dE/d ln V is −7.47 eV and dE/dP is 58.0 meV per GPa.", "The least direct gap changes by +135 meV when squeezed and by −136 meV when stretched, so its dE/d ln V is −6.78 eV and its dE/dP is 52.7 meV per GPa."]}, "run_times": {"this_property": ["r²SCAN relaxation in a fixed cell, 7 runs (20 atoms, 150 k-points): from 19 s (1 step) to 58 s (4 steps) on 16 vCPUs (Intel Xeon), summing to 3.9 min.", "r²SCAN single point with band energies, 3 runs (20 atoms, 36 k-points, bands at 59 k-points): 16 to 19 s each on 16 vCPUs (Intel Xeon), summing to 53 s.", "Together these used 76 vCPU-minutes."]}}